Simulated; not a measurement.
{"material": "amorphous SiO₂/largely crystalline HfO₂ with an oxide layer of 75% Ge and 25% Gd", "family": "dipole layers between amorphous silica and largely crystalline hafnia", "design": {"dopant": "Gd", "codopant": "Ge", "share": 75}, "added_cations_1e14_per_cm2": {"Gd": 1.81, "Ge": 5.44}, "method": "Learned potentials made this structure. NEP89 quenched the two films, and PET-MAD relaxed them, and then, with every mass set to 25 u, melted the middle of the stack at 5000 K, held it at 3200 K for 4.5 ps, cooled it to 1400 K in 9 ps and then to 100 K, and relaxed it. r²SCAN in VASP at 420 eV (PAW, Γ point, dipole correction) then relaxed it for up to 12 steps, towards 0.12 eV/Å. Atoms tagged 0 stayed where the potentials put them, and those tagged 2 moved as one body. A threshold shift is the vacuum step of a blank, which is the same stack with a layer of HfO₂, less this stack's. The learned potential is poor for open 4f shells, so it melted Y in place of Gd, and only the DFT relaxation tells the two apart. There Gd is trivalent, with its 4f electrons held in the core, so their levels are left out of the gap. Our DFT code has no PAW file of Eu, Gd or Yb with 4f in the core, so VASP calculated these cells. The undoped ones are our DFT code's.", "check_against_measurements": "This method missed its check: for six elements, differences between mean shifts were 0.32 V off, where 0.25 was allowed and predicting no change gives 0.44. That supports a large change's direction, and not its size. The other quantities are unchecked. Measured with Gd alone, in other stacks: about −0.35 V from a cap of unknown dose, though +0.11 V without the gate's silicon overlayer (Caraveo-Frescas et al., Applied Physics Letters, 2012). No measured shift was compared for Ge.", "limits": "There is no silicon channel, gate metal or fixed charge, and the layer was put at the interface by hand. The potentials have no explicit long-range electrostatics. PET-MAD's energies favour large dipoles more than r²SCAN's do, so it probably exaggerates differences between layers. The slab's free faces can set its gap. The melt's height is fixed by an assumed volume for each oxide, which the added thickness mostly repeats.", "note": "This is one small glass. Its step scatters from glass to glass by 0.6 to 1.2 V, depending on the layer, so only the mean of many is a prediction. A state's shares are of its weight inside VASP's PAW spheres, and another division would give other shares.", "zero_of_the_shifts": "The blank only adds HfO₂ to HfO₂, which should shift nothing, yet its vacuum step lies 0.26 ± 0.05 V from that of the stack with no layer, for an unknown cause. So the zero of these shifts is unsure by about that much, and those from the blank were mostly more negative than the measured ones. This layer's mean shift is negative from the blank and positive from the stack with no layer, so the calculation doesn't show which way it moves a threshold.", "threshold_shift_of_all_cells_V": {"mean": -0.176, "standard_error": 0.08, "cells": 125, "mean_from_the_stack_with_no_layer": 0.092}, "r2SCAN": {"vacuum_step_hafnia_less_silica_eV": -2.142, "slab_gap_eV": 4.111, "highest_filled_state_shares": {"O": 0.96, "Si": 0.01, "Hf": 0.01, "Ge": 0.02, "Gd": 0.0}, "lowest_empty_state_shares": {"O": 0.14, "Si": 0.0, "Hf": 0.85, "Ge": 0.0, "Gd": 0.0}, "threshold_shift_V": 0.598, "largest_force_left_eV_per_angstrom": 0.099, "dopants": {"Gd": {"effective_coordination_number": 5.45, "oxygen_bond_angstrom": 2.299, "share_of_its_oxygens_on_Si": 0.17, "share_of_its_oxygens_on_Hf": 0.83}, "Ge": {"effective_coordination_number": 3.93, "oxygen_bond_angstrom": 1.753, "share_of_its_oxygens_on_Si": 0.38, "share_of_its_oxygens_on_Hf": 0.67}}, "Si_O_Si_bridges": 39, "oxygens_on_one_Si": 18, "O_O_bonds": 0}, "structure_from_the_learned_potentials": {"cell_angstrom": [10.5, 10.5, 29.0], "elements": "O Si Si Si O O O Si O O O O O O O Si O O Si Si O O Si O O Si O O Si O Si O Si O Si O O O Si O O O O O Si Si O O O Si O O O O Si O O Si O O O O O Si O Si O Si Si Si O O O O O Hf O Hf O O Hf Hf Hf Hf Hf O O O Hf O O O O Hf O Hf O O O O O O O O O O O O O Hf O Hf Hf O Hf Hf O O O O Hf Hf O O O Hf O O Hf O Hf Hf Hf O O O Hf O O O O Hf O O Ge O Ge O O O O O O O O O O Ge O O Ge O Ge Gd Gd O Ge", "tags": "11101010011010101100010010001110100001111110111101101010100001010011101011112111111121212122222122121222122212212221111121112221112222112212212111111111111111111111111", "positions_angstrom": [[0.629, 7.103, 14.332], [7.081, 8.468, 10.214], [1.325, 5.653, 14.181], [6.634, 8.382, 7.329], [2.08, 10.106, 14.164], [3.826, 2.789, 8.644], [7.604, 6.934, 9.932], [9.465, 2.589, 8.097], [0.504, 2.255, 7.633], [7.566, 4.44, 10.965], [1.797, 5.418, 12.653], [0.215, 10.23, 7.59], [8.523, 7.475, 15.393], [9.564, 5.928, 5.909], [5.774, 8.544, 11.172], [0.152, 10.073, 5.955], [9.904, 9.252, 13.111], [3.321, 4.576, 10.683], [8.408, 1.641, 5.66], [4.251, 2.934, 7.104], [5.741, 6.997, 7.331], [2.85, 10.02, 18.436], [5.97, 5.375, 7.252], [7.142, 5.053, 6.188], [5.32, 5.986, 10.473], [5.689, 0.572, 5.922], [8.088, 7.968, 6.786], [10.138, 7.206, 8.22], [1.692, 0.908, 11.152], [0.651, 1.155, 12.335], [6.777, 5.523, 10.062], [8.391, 1.663, 7.295], [3.717, 3.08, 10.264], [6.766, 9.087, 8.771], [2.854, 0.858, 5.968], [1.548, 0.157, 5.296], [4.211, 0.313, 5.252], [1.002, 0.542, 9.756], [0.058, 6.647, 9.684], [5.019, 2.6, 11.157], [3.232, 7.197, 11.618], [8.75, 7.03, 12.599], [2.464, 2.263, 10.815], [4.683, 4.481, 6.805], [9.118, 3.977, 10.716], [4.287, 9.945, 17.65], [5.573, 6.222, 13.064], [9.275, 2.675, 9.718], [3.076, 2.492, 6.043], [3.261, 10.292, 13.128], [9.788, 5.284, 10.055], [6.43, 4.784, 8.688], [9.772, 3.627, 12.128], [9.149, 4.119, 7.7], [5.309, 1.885, 12.592], [2.651, 0.53, 7.578], [1.6, 6.211, 9.883], [9.586, 7.378, 6.686], [9.504, 0.503, 5.261], [8.792, 3.213, 5.261], [6.974, 1.133, 5.071], [2.734, 10.23, 11.589], [6.045, 9.573, 6.416], [6.033, 9.876, 13.505], [5.433, 1.809, 6.959], [8.686, 4.574, 6.206], [8.256, 9.228, 11.018], [9.328, 8.334, 11.841], [2.457, 5.824, 11.2], [1.196, 0.878, 8.212], [4.503, 9.269, 13.395], [10.424, 8.464, 5.789], [4.657, 4.918, 20.051], [4.85, 8.663, 16.922], [0.232, 6.304, 17.721], [0.334, 0.634, 14.196], [10.165, 1.284, 22.113], [5.731, 2.021, 15.701], [5.409, 7.44, 20.202], [8.254, 7.608, 20.288], [6.695, 8.591, 16.001], [9.912, 3.52, 19.227], [10.098, 6.994, 19.479], [6.769, 8.807, 19.567], [6.665, 5.063, 23.502], [1.444, 6.954, 20.297], [4.916, 9.015, 23.866], [4.909, 2.009, 20.323], [4.916, 7.647, 22.396], [5.24, 10.334, 18.976], [3.16, 3.813, 21.916], [6.665, 6.531, 22.107], [10.168, 3.812, 21.919], [10.164, 5.062, 23.505], [3.163, 1.284, 22.111], [6.695, 1.619, 19.359], [4.912, 3.766, 23.867], [1.417, 9.012, 23.868], [3.92, 1.306, 13.298], [10.164, 6.532, 22.112], [6.664, 5.881, 18.059], [1.417, 3.765, 23.879], [1.414, 0.955, 23.929], [8.415, 0.958, 23.927], [1.841, 8.295, 16.675], [8.411, 6.21, 23.926], [6.672, 3.811, 21.919], [4.916, 0.956, 23.921], [3.933, 3.182, 15.946], [4.915, 2.397, 22.395], [6.672, 9.06, 21.913], [9.903, 0.328, 20.088], [1.414, 7.647, 22.393], [1.414, 6.208, 23.926], [8.415, 7.649, 22.394], [7.344, 6.404, 13.908], [6.229, 0.039, 15.038], [7.494, 8.751, 17.754], [1.383, 1.41, 16.0], [10.079, 9.724, 15.552], [10.165, 10.309, 23.499], [3.203, 0.981, 19.848], [1.365, 1.128, 20.492], [6.832, 3.645, 19.103], [3.166, 6.532, 22.111], [6.667, 10.312, 23.498], [10.167, 9.061, 21.912], [10.328, 9.08, 19.105], [6.477, 5.516, 20.083], [7.852, 10.487, 19.923], [1.414, 2.4, 22.402], [8.417, 2.401, 22.4], [3.164, 10.308, 23.498], [8.42, 3.766, 23.877], [9.073, 3.843, 17.414], [6.697, 1.578, 17.41], [3.164, 5.061, 23.503], [6.668, 1.283, 22.108], [6.985, 8.621, 13.776], [4.916, 6.209, 23.929], [8.418, 9.015, 23.869], [2.732, 5.347, 20.011], [3.164, 9.06, 21.911], [6.074, 6.752, 15.552], [1.78, 6.64, 16.973], [0.41, 4.402, 14.594], [4.941, 7.114, 11.739], [6.238, 0.531, 12.387], [5.986, 2.694, 13.805], [10.251, 1.337, 18.471], [3.051, 5.908, 18.02], [10.42, 7.85, 10.773], [2.432, 5.762, 15.458], [1.277, 4.1, 19.643], [4.156, 0.707, 16.556], [9.447, 2.038, 14.444], [8.143, 4.661, 14.234], [2.85, 2.021, 16.67], [6.345, 3.946, 16.252], [8.992, 5.245, 19.741], [9.872, 8.237, 14.624], [8.65, 2.268, 20.294], [7.434, 4.333, 17.557], [4.671, 5.416, 16.45], [0.792, 10.037, 17.356], [2.872, 2.269, 18.389], [9.487, 3.657, 13.857]]}, "structure_after_r2SCAN": {"cell_angstrom": [10.5, 10.5, 29.0], "elements": "O Si Si Si O O O Si O O O O O O O Si O O Si Si O O Si O O Si O O Si O Si O Si O Si O O O Si O O O O O Si Si O O O Si O O O O Si O O Si O O O O O Si O Si O Si Si Si O O O O O Hf O Hf O O Hf Hf Hf Hf Hf O O O Hf O O O O Hf O Hf O O O O O O O O O O O O O Hf O Hf Hf O Hf Hf O O O O Hf Hf O O O Hf O O Hf O Hf Hf Hf O O O Hf O O O O Hf O O Ge O Ge O O O O O O O O O O Ge O O Ge O Ge Gd Gd O Ge", "tags": "11101010011010101100010010001110100001111110111101101010100001010011101011112111111121212122222122121222122212212221111121112221112222112212212111111111111111111111111", "positions_angstrom": [[0.578, 7.126, 14.372], [7.058, 8.466, 10.216], [1.276, 5.678, 14.207], [6.634, 8.382, 7.329], [2.054, 10.15, 14.202], [3.826, 2.789, 8.644], [7.58, 6.926, 9.958], [9.465, 2.589, 8.097], [0.504, 2.255, 7.633], [7.566, 4.414, 10.964], [1.767, 5.453, 12.684], [0.215, 10.23, 7.59], [8.486, 7.505, 15.454], [9.564, 5.928, 5.909], [5.75, 8.531, 11.176], [0.152, 10.073, 5.955], [9.898, 9.281, 13.091], [3.287, 4.564, 10.711], [8.408, 1.641, 5.66], [4.251, 2.934, 7.104], [5.741, 6.997, 7.331], [2.782, 10.113, 18.492], [5.97, 5.375, 7.252], [7.142, 5.053, 6.188], [5.324, 5.929, 10.538], [5.689, 0.572, 5.922], [8.088, 7.968, 6.786], [10.138, 7.206, 8.22], [1.686, 0.9, 11.153], [0.639, 1.166, 12.332], [6.775, 5.499, 10.074], [8.391, 1.663, 7.295], [3.716, 3.08, 10.269], [6.766, 9.087, 8.771], [2.854, 0.858, 5.968], [1.548, 0.157, 5.296], [4.211, 0.313, 5.252], [1.005, 0.532, 9.755], [0.045, 6.642, 9.682], [5.012, 2.614, 11.186], [3.235, 7.186, 11.632], [8.722, 7.084, 12.68], [2.477, 2.24, 10.813], [4.683, 4.481, 6.805], [9.121, 3.964, 10.721], [4.227, 9.996, 17.715], [5.562, 6.265, 13.132], [9.287, 2.669, 9.722], [3.076, 2.492, 6.043], [3.241, 10.314, 13.164], [9.784, 5.278, 10.065], [6.43, 4.784, 8.688], [9.755, 3.632, 12.149], [9.149, 4.119, 7.7], [5.301, 1.908, 12.624], [2.651, 0.53, 7.578], [1.588, 6.225, 9.903], [9.586, 7.378, 6.686], [9.504, 0.503, 5.261], [8.792, 3.213, 5.261], [6.974, 1.133, 5.071], [2.719, 10.226, 11.625], [6.045, 9.573, 6.416], [6.008, 9.907, 13.574], [5.433, 1.809, 6.959], [8.686, 4.574, 6.206], [8.226, 9.235, 11.024], [9.301, 8.35, 11.844], [2.435, 5.824, 11.221], [1.196, 0.878, 8.212], [4.483, 9.294, 13.448], [10.424, 8.464, 5.789], [4.56, 4.979, 20.154], [4.823, 8.719, 16.996], [0.145, 6.364, 17.784], [0.298, 0.642, 14.172], [10.052, 1.281, 22.157], [5.695, 2.054, 15.751], [5.314, 7.482, 20.267], [8.139, 7.615, 20.345], [6.66, 8.627, 16.07], [9.837, 3.545, 19.317], [9.993, 7.026, 19.534], [6.679, 8.836, 19.614], [6.552, 5.06, 23.545], [1.33, 6.998, 20.356], [4.803, 9.012, 23.91], [4.803, 2.041, 20.373], [4.803, 7.644, 22.44], [5.18, 10.372, 19.042], [3.048, 3.809, 21.96], [6.552, 6.527, 22.151], [10.055, 3.809, 21.963], [10.051, 5.058, 23.548], [3.05, 1.28, 22.154], [6.603, 1.653, 19.426], [4.799, 3.762, 23.91], [1.304, 9.008, 23.911], [3.907, 1.326, 13.321], [10.051, 6.528, 22.155], [6.562, 5.923, 18.142], [1.304, 3.761, 23.922], [1.301, 0.951, 23.972], [8.302, 0.955, 23.971], [1.802, 8.337, 16.75], [8.298, 6.206, 23.969], [6.559, 3.807, 21.962], [4.803, 0.953, 23.964], [3.902, 3.206, 15.941], [4.802, 2.394, 22.439], [6.559, 9.057, 21.956], [9.791, 0.356, 20.134], [1.301, 7.643, 22.437], [1.301, 6.205, 23.969], [8.302, 7.645, 22.437], [7.321, 6.436, 13.983], [6.191, 0.074, 15.11], [7.451, 8.768, 17.823], [1.323, 1.451, 15.993], [10.025, 9.744, 15.527], [10.052, 10.305, 23.543], [3.081, 1.092, 19.859], [1.25, 1.277, 20.526], [6.718, 3.676, 19.162], [3.054, 6.529, 22.155], [6.554, 10.308, 23.541], [10.054, 9.057, 21.956], [10.224, 9.117, 19.176], [6.384, 5.537, 20.147], [7.76, 10.508, 19.991], [1.301, 2.396, 22.446], [8.304, 2.398, 22.444], [3.051, 10.304, 23.541], [8.307, 3.763, 23.921], [9.007, 3.869, 17.518], [6.61, 1.602, 17.49], [3.051, 5.057, 23.546], [6.556, 1.279, 22.152], [6.959, 8.653, 13.851], [4.804, 6.205, 23.972], [8.305, 9.011, 23.913], [2.645, 5.418, 20.058], [3.051, 9.056, 21.954], [6.054, 6.797, 15.612], [1.696, 6.676, 17.018], [0.368, 4.417, 14.611], [4.941, 7.097, 11.764], [6.226, 0.547, 12.445], [5.966, 2.705, 13.857], [10.134, 1.378, 18.545], [2.959, 5.951, 18.087], [10.379, 7.831, 10.785], [2.357, 5.789, 15.511], [1.178, 4.192, 19.706], [4.107, 0.752, 16.612], [9.417, 2.044, 14.455], [8.108, 4.685, 14.258], [2.793, 2.06, 16.657], [6.302, 3.972, 16.316], [8.901, 5.273, 19.799], [9.801, 8.255, 14.598], [8.532, 2.3, 20.354], [7.369, 4.385, 17.637], [4.607, 5.462, 16.486], [0.677, 10.084, 17.378], [2.773, 2.347, 18.381], [9.445, 3.667, 13.872]]}, "run_times": ["melt and quench of 2 cells with the learned potential PET-MAD, 64 runs (167 atoms): 2,115 to 6,260 s each on 4 vCPUs (AMD EPYC, Intel Xeon).", "r²SCAN relaxation in VASP, 127 runs (167 atoms): 898 to 16,058 s each on 16 vCPUs (AMD EPYC, Intel Xeon).", "HSE06 single point in VASP, 4 runs (167 atoms): 1,691 to 2,529 s each on 16 vCPUs (AMD EPYC).", "r²SCAN relaxation in VASP, with no result as it passed its time limit: 24,004 s on 16 vCPUs (AMD EPYC)."]}